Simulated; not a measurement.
{"title": "an adsorbed RuF₃ taking F from the terrace, and leaving as RuF₄, on Ru(0001) with 4 F on the cell's terrace", "sort": "a metal adatom's uptake of a ligand, and its desorption", "process": "chemical etching, by neutral molecules or atoms in a vacuum, with no ions, light or solvent", "equation": "*RuF₃ + *F → RuF₄(g)", "notation": "A star marks an atom or group that is bound to the metal, and (g) one molecule in the gas. The adatom is written with every ligand that touches it, whether or not that also touches the terrace.", "surface": "Ru(0001), with one Ru adatom as *RuF₃, and 4 further F on the terrace in each cell (4.0 per nm²). A learned potential relaxed 240 arrangements, and DFT 3 of the lowest that have just those ligands on the adatom, a further F near it and a whole terrace. The lowest that kept those ligands and the terrace in DFT is used, and another form may be lower.", "series": [{"series": "A metal's adatom takes a ligand from the terrace and desorbs (the element that it takes: F; the atoms of that element that it already has: 3; its other ligands, which are O atoms: 0; the atoms of that element on the cell's terrace: 4)", "what_changes": "the metal and its face", "here": "Ru on Ru(0001)"}, {"series": "A metal's adatom takes a ligand from the terrace and desorbs (the metal and its face: Ru on Ru(0001); the atoms of that element that it already has: 3; its other ligands, which are O atoms: 0; the atoms of that element on the cell's terrace: 4)", "what_changes": "the element that it takes", "here": "F"}, {"series": "A metal's adatom takes a ligand from the terrace and desorbs (the metal and its face: Ru on Ru(0001); the element that it takes: F; its other ligands, which are O atoms: 0; the atoms of that element on the cell's terrace: 4)", "what_changes": "the atoms of that element that it already has", "here": 3}, {"series": "A metal's adatom takes a ligand from the terrace and desorbs (the metal and its face: Ru on Ru(0001); the element that it takes: F; the atoms of that element that it already has: 3; its other ligands, which are O atoms: 0)", "what_changes": "the atoms of that element on the cell's terrace", "here": 4}], "method": {"slab": "The slab was cut from the bulk crystal, with 4 atomic layers. The lowest 2 are held at the bulk's places. For this record DFT relaxed all but the 32 held atoms of the slab's 72 (Ru₆₅F₇), in a periodic cell of 10.79 by 10.79 Å at 120° (1.01 nm²) that is 22.5 Å high.", "dft": "Plane-wave PAW DFT, with a cutoff of 570 eV (around which the plane waves fade out), a 3×3 mesh of k-points shifted from Γ by 0.5 and 0.5 of a step, Gaussian smearing of 0.2 eV and a dipole correction. Each gas is one molecule in a box, at the same cutoff. Structures were converged on r²SCAN+rVV10's own forces, to 0.03 eV/Å unless a doubt says otherwise, by our optimiser, in which a learned potential only chooses the next point. Each energy is then a single point with a search for lower electronic states, magnetic ones included. The values in rev-vdW-DF2 and RPBE are such single points on r²SCAN+rVV10's structures, and not those methods' own minima or saddles. RPBE has no dispersion term, so can put a state that dispersion binds, as it does a large adsorbed molecule, far too high.", "search": "Paths were searched with the potential PET-MAD (PET-MAD-S 1.6, learned from r²SCAN without spin), with D3(BJ) added. From 2 choices of reacting atoms it relaxed 421 poses with the bonds half made, tried to climb from 15 of them to saddles, and drove the bonds from 40 other starts, and found 38 paths, repeats included. The choices were of these sorts: with F pulled along the terrace; with F pulled off the terrace. 5 of the lowest paths were then tried in DFT. The record gives the lowest, preferring those without side reactions. Each saddle has a negative curvature in DFT, and was followed down on both sides. A lower path, or another reaction altogether, may exist. Beside those counts, a second search from 47 new starts, with another learned potential, offered DFT two further paths. A further search with the first potential set a terrace's F down all around the group, and pulled it in from 8 places where it came to rest. That gave no path, or none that looked clearly better, for DFT to follow. The path leaves out a move of over 1 Å on the terrace. So a learned potential tried 268 hops, turns and uptakes, in search of a whole route, with any minima that the terrace's symmetry or an exchange of like atoms relates taken as one. DFT sized 1 route, by a few steps of relaxation at new minima, and across the proposed modes of new saddles.", "zero_point_terms": "They are harmonic, from the vibrations of 10 atoms at and around the reacting bonds, with all the others held.", "warnings": "The optimiser's points go through the program's interface for dynamics, which can warn of a trajectory's energy whenever the search jumps to an unrelated structure. A real change of electronic state at a given structure shows against its single point, and is then listed as a doubt."}, "known_errors": ["This sort of step hasn't been checked against measurements. In a related check of 14 measured bonds of H, O, Cl and I atoms to metals, r²SCAN+rVV10 overbound by a mean 12% (28% in the four with a halogen), where RPBE erred by 5%.", "In 25 such steps whose site and path were searched again, from other seeds and harder, the barrier moved by a mean 0.09 eV (16%). It fell by 0.1 to 0.2 eV in four, and rose by 0.1 to 0.5 eV in six. ", "Energies are electronic ones, extrapolated to no smearing, with no zero-point, thermal or entropy terms and no spin–orbit coupling. They hold for this slab and coverage, and the slab's size wasn't varied for this case.", "The adatom stands for one that a step edge, an ion or earlier etching has supplied, and the cost of making it isn't included. Real metals often etch through a thicker reacted layer, or as dimers and trimers, which weren't calculated."], "doubts": ["The leaving molecule has an open shell, for which semilocal DFT without spin–orbit coupling is less sure. That bears only on the energies to the gas.", "Some of these results are doubtful; see the notes after them."], "reacting_bonds": {"mechanism_searched": "The adatom binds one more F, which may also stay bound to the terrace. The path ends at the adsorbed RuF₄, if that has a minimum, and the desorption is then given only as an energy.", "bonds_to_form": ["Ru65–F69"], "bonds_free_to_break_or_stay": ["Ru56–F69", "Ru51–F69", "Ru52–F69"]}, "outcome": "One saddle was found on the path. The step's largest rise is from the surface before the step to the products apart. The barrier counts from before a move of 2.4 Å to the path's start, whose own saddle wasn't located. At the path's end the new ligand is on 1 terrace atom.", "values": [{"quantity": "barrier", "definition": "The energy of the saddle less that of the surface before the step. The path itself starts 0.27 eV above the latter, and no saddle between those two was converged.", "eV": {"r²SCAN+rVV10": 0.63, "rev-vdW-DF2": 0.64, "RPBE": 0.61}, "agreement": "The slab's 2 methods with dispersion span 0.01 eV, or 2% of r²SCAN+rVV10's value.", "zero_point_term_to_add_eV": {"r²SCAN+rVV10": -0.01}}, {"quantity": "reverse barrier", "definition": "The energy of the saddle less that of the path's end.", "eV": {"r²SCAN+rVV10": 0.15, "rev-vdW-DF2": 0.1, "RPBE": 0.13}, "agreement": "The slab's 2 methods with dispersion span 0.05 eV, or 33% of r²SCAN+rVV10's value.", "zero_point_term_to_add_eV": {"r²SCAN+rVV10": 0.0}}, {"quantity": "largest rise", "definition": "Each method's own largest rise from one state to a later one, between the reactants and the products, among the states that it calculated. In r²SCAN+rVV10 it's from the surface before the step to the products apart.", "eV": {"r²SCAN+rVV10": 4.46, "rev-vdW-DF2": 4.4, "RPBE": 2.79}, "agreement": "The slab's 2 methods with dispersion span 0.06 eV, or 1% of r²SCAN+rVV10's value.", "zero_point_term_to_add_eV": {"r²SCAN+rVV10": -0.02}}, {"quantity": "reaction energy", "definition": "The energy of the products apart less that of the surface before the step. It's negative where the step releases energy. The surface after is the lowest of 3 relaxed forms.", "eV": {"r²SCAN+rVV10": 4.46, "rev-vdW-DF2": 4.4, "RPBE": 2.79}, "agreement": "The slab's 2 methods with dispersion agree on the sign, and span 0.06 eV, or 1% of r²SCAN+rVV10's value. RPBE, without dispersion, has the same sign as r²SCAN+rVV10.", "zero_point_term_to_add_eV": {"r²SCAN+rVV10": -0.02}}, {"quantity": "reaction energy before anything leaves", "definition": "The energy of the path's end less that of the surface before the step. The path's end may not be the adsorbed product's lowest form.", "eV": {"r²SCAN+rVV10": 0.48, "rev-vdW-DF2": 0.54, "RPBE": 0.48}, "agreement": "The slab's 2 methods with dispersion agree on the sign, and span 0.06 eV, or 13% of r²SCAN+rVV10's value. RPBE, without dispersion, has the same sign as r²SCAN+rVV10.", "zero_point_term_to_add_eV": {"r²SCAN+rVV10": 0.0}}, {"quantity": "desorption energy of what leaves", "definition": "The energy of the products apart less that of the path's end. It includes the surface's relaxation afterwards, and no barrier to it was searched for. The path's end may not be the adsorbed product's lowest form.", "eV": {"r²SCAN+rVV10": 3.98, "rev-vdW-DF2": 3.86, "RPBE": 2.3}, "agreement": "The slab's 2 methods with dispersion agree on the sign, and span 0.12 eV, or 3% of r²SCAN+rVV10's value. RPBE, without dispersion, has the same sign as r²SCAN+rVV10.", "zero_point_term_to_add_eV": {"r²SCAN+rVV10": -0.02}}, {"quantity": "reaction energy to the lowest adsorbed product found", "definition": "The energy of the lowest adsorbed product found, less that of the surface before the step. It came from a later check, which compared the minima that DFT had already met with any new ones that a learned potential proposed and DFT relaxed. No path to it is given. In it the adatom is on 1 terrace atom, and has F at 2.05 Å (on 1 terrace atom), F at 2.05 Å (on 1 terrace atom), F at 2.05 Å (on 1 terrace atom) and F at 2.05 Å (on 1 terrace atom).", "eV": {"r²SCAN+rVV10": 0.16, "rev-vdW-DF2": 0.34, "RPBE": 0.46}, "agreement": "The slab's 2 methods with dispersion agree on the sign, and span 0.18 eV, or 113% of r²SCAN+rVV10's value. RPBE, without dispersion, has the same sign as r²SCAN+rVV10."}, {"quantity": "desorption energy from the lowest adsorbed product found", "definition": "The energy of the products apart less that of this adsorbed product. No barrier to it was searched for.", "eV": {"r²SCAN+rVV10": 4.3, "rev-vdW-DF2": 4.06, "RPBE": 2.32}, "agreement": "The slab's 2 methods with dispersion agree on the sign, and span 0.24 eV, or 6% of r²SCAN+rVV10's value. RPBE, without dispersion, has the same sign as r²SCAN+rVV10."}], "rate_constants": {"about": "log₁₀ of rates in s⁻¹ over one saddle at one site, by harmonic transition-state theory. Each takes its method's energies, and r²SCAN+rVV10's quantum vibrations of the atoms that the zero-point terms cover, with those under 50 cm⁻¹ raised to that. The spread is that of the methods with dispersion. It isn't the whole error, since tunnelling, other paths, anharmonic motion and the other atoms' entropy are left out. None is given where a barrier is too low for the theory, or from a molecule that the method binds by under 3kT. They haven't been checked against measurements, and aren't rates of growth or etching.", "tables": [{"of": "From the surface before the step over the saddle. The products lie above this saddle, so the whole step can be far slower.", "rates": [{"celsius": 25, "log10_per_second": {"r²SCAN+rVV10": 1.8, "rev-vdW-DF2": 1.8, "RPBE": 2.2}, "spread_in_decades": 0.0}, {"celsius": 250, "log10_per_second": {"r²SCAN+rVV10": 6.4, "rev-vdW-DF2": 6.4, "RPBE": 6.6}, "spread_in_decades": 0.0}, {"celsius": 600, "log10_per_second": {"r²SCAN+rVV10": 8.9, "rev-vdW-DF2": 8.8, "RPBE": 9.0}, "spread_in_decades": 0.1}]}, {"of": "Backwards from the path's end over the saddle.", "rates": [{"celsius": 25, "log10_per_second": {"r²SCAN+rVV10": 9.5, "rev-vdW-DF2": 10.4, "RPBE": 9.9}, "spread_in_decades": 0.9}, {"celsius": 250, "log10_per_second": {"r²SCAN+rVV10": 10.6, "rev-vdW-DF2": 11.1, "RPBE": 10.8}, "spread_in_decades": 0.5}, {"celsius": 600, "log10_per_second": {"r²SCAN+rVV10": 11.2, "rev-vdW-DF2": 11.5, "RPBE": 11.3}, "spread_in_decades": 0.3}]}]}, "notes": ["In the surface after the step the other adsorbed F atoms are in the lowest arrangement that was relaxed for this record, so the energies to the gas include their rearranging.", "In rev-vdW-DF2 the atoms' moments differ much from r²SCAN+rVV10's in the saddle.", "In RPBE the atoms' moments differ much from r²SCAN+rVV10's in the saddle."], "states": {"about": "All of these are r²SCAN+rVV10's, unless a key names another method. An atom's number is its place in the cell, and a bonded neighbour is any atom within about 1.3 times the sum of the covalent radii, which at a saddle can be a mere contact. Energies count from the surface before the step, with any arriving gas far away. An imaginary wavenumber is from DFT's curvature along a direction that the optimiser's model gave, so its size is a lower limit. Atoms' moments are Hirshfeld's. Where a molecule has no bound empty level, its LUMO is a state of its box. A d band's centre is taken from 10 eV below the Fermi level to 5 eV above. The dipole is the whole cell's, and is positive where its positive end is on top.", "in_order": [{"state": "the surface before the step", "is": "a minimum", "energy_eV": 0.0, "lengths_Å": {"Ru65–F69": 4.26, "Ru56–F69": 2.26, "Ru51–F69": 2.24, "Ru52–F69": 2.22}, "bonded_neighbours_Å": {"Ru51": "F69 2.24, 9 Ru at 2.57 to 2.74", "Ru52": "F69 2.22, 9 Ru at 2.56 to 2.74", "Ru56": "F69 2.26, 9 Ru at 2.55 to 2.74", "Ru65": "F66 1.85, F67 2.00, F68 2.08, Ru55 2.37, Ru59 2.40, Ru60 2.76", "F69": "Ru52 2.22, Ru51 2.24, Ru56 2.26"}, "bader_charges_e": {"Ru51": 0.17, "Ru52": 0.18, "Ru56": 0.18, "Ru65": 0.99, "F69": -0.65}, "work_function_eV": 6.54, "d_band_centres_from_the_fermi_level_eV": {"Ru51": -1.79, "Ru52": -1.78, "Ru56": -1.78, "Ru65": -1.54}, "dipole_e_Å": -0.81}, {"state": "the path's start", "is": "a minimum", "energy_eV": 0.27, "lengths_Å": {"Ru65–F69": 3.13, "Ru56–F69": 3.34, "Ru51–F69": 2.12, "Ru52–F69": 4.14}, "other_bonds_since_the_reactants": "Ru55–F69 and Ru56–F71 formed, and Ru58–F71 parted"}, {"state": "the saddle", "is": "a saddle", "energy_eV": 0.63, "lengths_Å": {"Ru65–F69": 2.12, "Ru56–F69": 3.15, "Ru51–F69": 3.04, "Ru52–F69": 4.63}, "angles_deg": {"Ru56–F69–Ru65": 103, "Ru51–F69–Ru65": 135, "Ru52–F69–Ru65": 136}, "imaginary_wavenumber_per_cm": 90, "bonded_neighbours_Å": {"Ru51": "9 Ru at 2.53 to 2.70", "Ru52": "9 Ru at 2.54 to 2.72", "Ru56": "F71 2.22, 9 Ru at 2.54 to 2.74", "Ru65": "F66 1.86, F67 2.01, F68 2.07, F69 2.12, Ru59 2.28, Ru55 2.60, Ru60 2.84", "F69": "Ru55 2.06, Ru65 2.12"}, "bader_charges_e": {"Ru51": 0.06, "Ru52": -0.01, "Ru56": 0.2, "Ru65": 1.27, "F69": -0.63}, "moments_muB": {"cell": 0.75, "Ru51": -0.01, "Ru52": -0.01, "Ru56": 0.02, "Ru65": 0.68, "F69": 0.04}, "work_function_eV": 6.53, "dipole_e_Å": -0.79, "other_bonds_since_the_reactants": "Ru55–F69 and Ru56–F71 formed, and Ru58–F71 parted"}, {"state": "the path's end", "is": "a minimum", "energy_eV": 0.48, "lengths_Å": {"Ru65–F69": 2.0, "Ru56–F69": 3.37, "Ru51–F69": 3.3, "Ru52–F69": 4.96}, "bonded_neighbours_Å": {"Ru51": "9 Ru at 2.53 to 2.71", "Ru52": "9 Ru at 2.54 to 2.72", "Ru56": "F71 2.22, 9 Ru at 2.54 to 2.73", "Ru65": "F66 1.87, F69 2.00, F67 2.04, F68 2.04, Ru59 2.29, Ru55 2.84", "F69": "Ru65 2.00, Ru55 2.06"}, "bader_charges_e": {"Ru51": 0.04, "Ru52": -0.01, "Ru56": 0.18, "Ru65": 1.35, "F69": -0.62}, "moments_muB": {"cell": 1.37, "Ru51": 0.01, "Ru52": 0.0, "Ru56": 0.02, "Ru65": 0.78, "F69": 0.02}, "work_function_eV": 6.13, "dipole_e_Å": -0.57, "other_bonds_since_the_reactants": "Ru55–F69 and Ru56–F71 formed, and Ru55–Ru65 and Ru58–F71 parted"}, {"state": "the surface after the step", "is": "a minimum", "bonded_neighbours_Å": {"Ru51": "F72 2.27, 9 Ru at 2.57 to 2.74", "Ru52": "9 Ru at 2.54 to 2.72", "Ru56": "F71 2.21, 9 Ru at 2.56 to 2.75"}, "bader_charges_e": {"Ru51": 0.13, "Ru52": -0.03, "Ru56": 0.16}, "work_function_eV": 5.48, "dipole_e_Å": -0.19}, {"state": "the leaving gas", "is": "a molecule of RuF₄", "lengths_Å": {"Ru65–F69": 1.85}, "bonded_neighbours_Å": {"Ru65": "F66 1.85, F67 1.85, F68 1.85, F69 1.85", "F69": "Ru65 1.85"}, "bader_charges_e": {"Ru65": 2.17, "F69": -0.54}, "moments_muB": {"molecule": 4.0, "Ru65": 3.05, "F66": 0.24, "F67": 0.24, "F68": 0.24}, "homo_lumo_gap_eV": {"r²SCAN+rVV10": 1.55}}]}, "structures": {"about": "Positions in Å of the reacting groups and the atoms that hold them, with the vacuum along +z. The minima and saddles are r²SCAN+rVV10's. The slab is periodic in its plane, so two bonded atoms may be printed a cell apart.", "the path's start": "Ru51 -1.34 5.46 12.31; Ru52 8.09 7.75 12.27; Ru54 2.71 3.14 12.34; Ru55 1.21 5.42 12.36; Ru56 -0.03 7.84 12.28; Ru59 4.17 5.41 12.35; Ru60 2.70 7.82 12.36; Ru65 2.85 5.82 14.19; F66 3.10 5.65 16.02; F67 2.90 7.81 14.41; F68 2.69 3.75 14.32; F69 -0.15 4.98 14.00", "the saddle": "Ru51 -1.38 5.48 12.28; Ru52 8.09 7.76 12.28; Ru54 2.71 3.13 12.34; Ru55 1.24 5.41 12.34; Ru56 -0.04 7.83 12.29; Ru59 4.15 5.41 12.35; Ru60 2.70 7.80 12.35; Ru65 2.96 5.73 14.27; F66 3.77 5.61 15.94; F67 2.91 7.74 14.41; F68 2.82 3.67 14.35; F69 0.84 5.62 14.35", "the path's end": "Ru51 -1.38 5.48 12.28; Ru52 8.09 7.75 12.29; Ru54 2.71 3.11 12.35; Ru55 1.28 5.44 12.32; Ru56 -0.03 7.83 12.29; Ru59 4.09 5.42 12.33; Ru60 2.71 7.79 12.34; Ru65 3.17 5.46 14.44; F66 4.70 5.46 15.51; F67 3.01 7.50 14.39; F68 3.08 3.42 14.41; F69 1.17 5.46 14.38"}, "notes_on_the_results": {"doubts": ["The single point of the lowest adsorbed product has a force of 0.21 eV/Å, where the run that made its structure had 0.01. That run had no spin, and the single point has moments.", "The single point of the saddle has a force of 0.34 eV/Å, where the run that made its structure had 0.02. That run had no spin, and the single point has moments.", "The single point of the path's end has a force of 0.73 eV/Å, where the run that made its structure had 0.02. That run had no spin, and the single point has moments."]}, "run_times": ["search for an adatom's site with the learned potential PET-MAD and D3(BJ), 2 runs (72 atoms): 652 to 976 s each on 16 vCPUs (AMD EPYC).", "r²SCAN+rVV10 relaxation, with the learned potential PET-MAD choosing the steps, 11 runs (67 to 72 atoms): 140 to 1,160 s each on 16 vCPUs (AMD EPYC, AMD EPYC 9755, Intel Xeon).", "r²SCAN+rVV10 single point, with a search for lower electronic states, 14 runs (67 to 72 atoms): 752 to 2,495 s each on 16 vCPUs (AMD EPYC, AMD EPYC 9755, Intel Xeon, Intel Xeon 6975P-C).", "r²SCAN+rVV10 relaxations of a molecule in the DFT code, from several shapes and spins (5 atoms): 1,637 s on 8 vCPUs (AMD EPYC).", "starts for a second search with the learned potential PET-MAD and D3(BJ), 2 runs (72 atoms): 189 to 485 s each on 8 vCPUs (AMD EPYC).", "searches for saddles and their ends with a learned potential, and not DFT, 7 runs (72 atoms): 29 to 133 s each on one shared H100.", "single points on a second search's paths with the learned potential PET-MAD and D3(BJ), 2 runs (72 atoms): 44 to 62 s each on 4 vCPUs (AMD EPYC, Intel Xeon).", "search for the step's paths with the learned potential PET-MAD and D3(BJ), 2 runs (72 atoms): 2,602 to 2,780 s each on 16 vCPUs (AMD EPYC, Intel Xeon).", "r²SCAN+rVV10 search for saddles and their ends in the DFT code, with the learned potential PET-MAD choosing the steps (72 atoms): 5,804 s on 16 vCPUs (Intel Xeon).", "relaxations with the learned potential PET-MAD and D3(BJ) (67 atoms): 352 s on 8 vCPUs (AMD EPYC).", "r²SCAN+rVV10 relaxation of a molecule in the DFT code, with the learned potential PET-MAD choosing the steps, 2 runs (5 atoms): 95 to 206 s each on 8 vCPUs (AMD EPYC, Intel Xeon).", "r²SCAN+rVV10 single point of a molecule in the DFT code, with a search for lower electronic states, 2 runs (5 atoms): 27 to 80 s each on 8 vCPUs (AMD EPYC, Intel Xeon).", "rev-vdW-DF2 single point of a molecule in the DFT code, with a search for lower electronic states (5 atoms): 34 s on 8 vCPUs (AMD EPYC).", "RPBE single point of a molecule in the DFT code, with a search for lower electronic states (5 atoms): 21 s on 8 vCPUs (AMD EPYC).", "rev-vdW-DF2 single point, with a search for lower electronic states, 2 runs (72 atoms): 318 to 538 s each on 16 vCPUs (AMD EPYC, AMD EPYC 9755).", "RPBE single point, with a search for lower electronic states, 2 runs (72 atoms): 289 to 375 s each on 16 vCPUs (AMD EPYC, Intel Xeon 6975P-C).", "rev-vdW-DF2 single points on 3 structures in the DFT code, with a search for lower electronic states (72 atoms): 2,297 s on 16 vCPUs (AMD EPYC 9755).", "RPBE single points on 3 structures in the DFT code, with a search for lower electronic states (72 atoms): 2,049 s on 16 vCPUs (Intel Xeon).", "r²SCAN+rVV10 force constants by finite differences in the DFT code, 4 runs (67 to 72 atoms): 998 to 3,774 s each on 16 vCPUs (AMD EPYC, Intel Xeon).", "r²SCAN+rVV10 force constants by finite differences in the DFT code (5 atoms): 319 s on 8 vCPUs (AMD EPYC).", "search for paths from an adatom's other sides with the learned potential PET-MAD and D3(BJ) (72 atoms): 1,065 s on 16 vCPUs (AMD EPYC).", "relaxations with a learned potential, and not DFT (72 atoms): 1 s on one shared H100.", "r²SCAN+rVV10 rough relaxation of a proposed saddle across its mode in the DFT code, with the learned potential PET-MAD choosing the steps, 2 runs (72 atoms): 157 to 197 s each on 16 vCPUs (AMD EPYC 9755).", "r²SCAN+rVV10 rough relaxation of a proposed minimum in the DFT code, with the learned potential PET-MAD choosing the steps (72 atoms): 176 s on 16 vCPUs (AMD EPYC 9755)."]}